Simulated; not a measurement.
{"formula": "Li4Ta3NbO12", "space_group": "R3", "property": "point defect", "of": {"defect": "Ti on Ta's site", "site": ["Ta", "3a", 0, 0, 0.8904]}, "method": {"name": "HSE06 supercell at one k-point, with the atoms held where r²SCAN left them after a search in PBEsol, and corrected for its size", "program": "VASP 6.6.1, with our DFT code for the band gap and the permittivities, and pydefect 0.10.1 for the correction", "known_error": "Only two deep acceptors' levels were checked, which were 0.06 and 0.13 eV deeper than measured."}, "notes": ["Where Ti has a partly filled d or f shell, its levels are less sure, since its structures and spins are r²SCAN's, and a hybrid too can misplace such a shell.", "This Ti has no valence electron left to give once the defect's charge is −1, so at +3 the further holes are on the host's atoms, some of which may have formed a new bond. Only the nearest neighbours are listed, so longer bonds may be left out.", "In such a compound of Nb and Ta, HSE06's gap may be too wide as well as too narrow, and the levels' depths err with it.", "The remaining notes are on the crystal's structure and ground state.", "In a wide-gap oxide of Ti, V, Nb, Ta, Mo or W, the gap in r²SCAN is typically 0 to 15% below the measured edge of absorption, by our tests."], "caution": "Some of these results are doubtful; see the notes after them.", "structure": {"cell": {"a": 5.136, "c": 27.638}, "sites": [["Li", "3a", 0, 0, 0], ["Li", "3a", 0, 0, 0.2489], ["Li", "3a", 0, 0, 0.4987], ["Li", "3a", 0, 0, 0.7482], ["Ta", "3a", 0, 0, 0.1405], ["Ta", "3a", 0, 0, 0.3905], ["Ta", "3a", 0, 0, 0.8904], ["Nb", "3a", 0, 0, 0.6402], ["O", "9b", 0.0459, 0.7025, 0.3567], ["O", "9b", 0.0469, 0.3439, 0.1067], ["O", "9b", 0.0469, 0.3436, 0.6066], ["O", "9b", 0.0471, 0.703, 0.8567]], "relaxed_in": "r²SCAN", "starting_structure": "an ordered model of a disordered alloy, made by putting other elements into a structure from the Materials Project or the Crystallography Open Database and relaxing it with the learned potential PET-OMat"}, "values": {"host_band_gap_eV": 5.18, "stable_charges": [3, -1], "further_charges_may_be_stable": true, "transition_levels": [{"charges": "+3/-1", "above_valence_band_eV": 1.27, "below_conduction_band_eV": 3.92}]}, "ground_state": {"method": "r²SCAN", "program": "our DFT code", "energy_above_hull_meV_per_atom": 1, "magnetic_order": "none"}, "notes_on_the_results": {"notes": ["Charges from +3 to −1 were calculated, in a supercell of 80 atoms whose images lie 10.3 Å apart. There, at one mean-value k-point, away from Γ, VASP relaxed 16 defect structures with PBEsol, and then, with r²SCAN, the best at each charge that the defect held. A relaxation stops, often at its first step in the second functional, once it is predicted to gain under 4 meV more in the first or 8 meV in the second, and that gain is counted. One that runs out of steps may have up to 50 meV left. The size correction (after Kumagai and Oba) uses a static permittivity of 32 to 41 by axis. Of three sites it is on the one that is lowest at a charge of −1, by 0.07 and 0.09 eV in PBEsol. Its other charges were started only there, and on another site its levels may differ.", "VASP then ran HSE06 on six of the defect's structures and on the perfect cell, with the atoms held. Those are the states that were stable in r²SCAN or might become so, and the hybrid hasn't tested any other charge. The valence-band top is the perfect cell's highest level, moved by r²SCAN's step from its k-point to the true top, and the gap of 5.2 eV is HSE06's by our DFT code. These values leave out spin–orbit coupling, which narrows the ground state's gap by 0.08 eV.", "As the Fermi level rises through the gap, the defect's charge goes from +3 to −1. (+3/−1) lies 1.27 eV above the valence-band top and 3.92 eV below the conduction-band bottom. It takes more than one electron at once (negative U), and there the charge +2 lies 0.08 eV higher, +1 lies 0.29 eV higher and 0 lies 0.34 eV higher.", "Counting from the valence-band top, the study from r²SCAN's energies, in the same gap, has (+3/−1) at 1.15 eV.", "At a charge of −1, it has 6 O at 1.86 to 2.11 Å, where Ta had 6 O at 1.90 to 2.08 Å. At a charge of +3, it has 5 O at 1.78 to 2.05 Å, where Ta had 6 O at 1.90 to 2.08 Å, and lies 0.6 Å off the site, and one O atom has moved 1.5 Å off its site.", "At a charge of +2, HSE06 leaves a force of 1.0 eV/Å, net of any in the perfect cell, on an atom of a localised state that misses being stable by 0.08 eV, so that state might gain up to some tenths of an eV by relaxing."]}, "run_times": {"this_property": ["Our DFT code, r²SCAN single point (20 atoms, 49 k-points): 9 s on 4 vCPUs (AMD EPYC).", "Our DFT code, HSE06 single point with band energies (20 atoms, 32 k-points, bands at 4 k-points): 54 s on 16 vCPUs (AMD EPYC).", "Our DFT code, r²SCAN single point with band energies (20 atoms, 108 k-points, bands at 4 k-points): 15 s on 4 vCPUs (AMD EPYC).", "Our DFT code, r²SCAN DFPT Γ-point phonons, permittivity and Born charges with their ground state (20 atoms, 49 k-points, 49-point k-mesh for the density and further k-points of its own for the field's response): 32 s on 16 vCPUs (AMD EPYC).", "pydefect, finite-size charge corrections, 28 runs: 1 to 3 s each on 4 vCPUs (AMD EPYC), summing to 64 s.", "Its runs, timed or not, include those on the perfect crystal, and the semilocal search for the defect's structures."]}}